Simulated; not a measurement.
{"material": "A monolayer of Ga₂Te₃, of α-In₂Se₃'s type", "method": "Plane-wave PAW DFT in VASP, with static nuclei and a dipole correction, for a free-standing layer. It's relaxed in r²SCAN+rVV10 at 600 eV and 9×9 k-points, and everything is relaxed again in each of r²SCAN, PBEsol and LDA. In r²SCAN+rVV10, r²SCAN, PBEsol and LDA, in which some of its forms have small gaps, the energies of its path and forms are instead from single points on those structures, with 18×18 k-points. The search's forms have no such points. The polar form's lattice is relaxed. HSE06 gives single points on the r²SCAN+rVV10 structures, at 350 eV and 6×6 k-points. Levels are generalised Kohn–Sham ones, on the mesh and the lines of symmetry, or for HSE06 on its mesh and at the main method's edges and valleys. Spin–orbit coupling is left out unless it's named, and starts with spin were tried in r²SCAN+rVV10. The layer's type of structure is assumed, and it may never have been made in that form. The polar form is tested by shaking it and relaxing it again without symmetry, in one cell. A reversal is the same in every cell, on the polar form's lattice. Its path is a climbing-image elastic band without symmetry, by way of the lowest of several forms that lie midway between the polarities. Any other of those that lies under that band's top gets a band too, and the lowest top, to within 1%, is the barrier. It's tested for a lower way beside it, by its curvatures or, if it's a midway form, by a shake. HSE06's barrier is only the highest of its energies at the summits and wells of r²SCAN+rVV10's path, and not its own saddle's. Real layers switch by nuclei and moving walls, so the barrier gives no coercive field or Curie temperature. The FFT grids are set by hand, so that compared runs share them, and VASP warns wherever one is under its accurate size.", "definitions": "The cell is hexagonal, with 5 atoms. In the polar form the planes are stacked as AbBcA from the bottom, so that the lower metal is fourfold and the upper one sixfold, and reversal swaps those. The polar shift is the middle anion's height over the metals' mean. A metal counts as sixfold if its second distance to that anion is under 1.38 times its first, unless both metals' are over 1.3 times and they have slid over 0.3 of the lattice constant from the stacking AbCaB. The potential's step is the electrostatic potential in the vacuum above less that below, and so is positive where the dipole points up. An electron's vacuum level is that much higher below than above. The polarisation is the dipole per area, which is ε₀ times the step.", "known_errors": ["Against measurements, r²SCAN+rVV10's mean absolute error, as a share of their mean, is 0.4% for lattice constants (16 values; 8% in changes between like cases, with 15 of 16 the right way; mark met); 21% for polar displacements in the types of NbOI₂ and CuInP₂S₆ (8 values, mostly too low; 33% in changes between like cases, with 5 of 5 the right way; mark missed); 5% for the metals' pairing in NbOI₂'s type (3 values, mostly too high; 16% in changes between like cases, with 3 of 3 the right way; mark met); and it's right on whether one cell is polar, antipolar or centred for 17 of 17 compounds (mark met). The marks are our own, and were set beforehand. Nearly all those measurements are of bulk crystals, and some at room temperature. They don't include the lattices of SnS, SnSe, GeS or GeSe, on which the methods differ far more.", "Polarisations and barriers weren't checked against measurements. In an early sample of these monolayers, r²SCAN+rVV10's barriers differ from the RPA's by 4.6% (4 cases, mostly above, and 8% at worst). A barrier depends steeply on the lattice. Repeats with other shakes and four times the search found no lower form, and moved the relaxed barriers by up to 0.2 meV a cell in SnS, GeSe and In₂Se₃, and 2.5 meV (0.9%) in CuInP₂S₆.", "In an early sample, Quantum ESPRESSO differs from VASP by 0.1% (2 cases, mostly below, and 0.8% at worst) in the polarisation, and 3.0% (2 cases, and 47% at worst) in the barrier. Each such percentage is the sum of the differences' sizes over the sum of the values'. A later case can differ by more than the sample's worst.", "Band edges and gaps weren't checked against measurements. These methods' gaps, HSE06's included, are usually under a free layer's quasiparticle gap."], "doubts": ["Some of these results are doubtful; see the notes after them."], "verdict": {"r²SCAN+rVV10": "The polar form is unstable. When shaken it falls by 108.5 meV a cell, to a form whose shift is 0.00 Å in size. So no barrier is given.", "r²SCAN": "The polar form is unstable. When shaken it falls by 132.6 meV a cell, to a form whose shift is 0.00 Å in size. So no barrier is given.", "PBEsol": "The polar form is unstable. When shaken it falls by 0.7 meV a cell, to a form whose shift is 0.40 Å in size. So no barrier is given.", "LDA": "The polar form is unstable. When shaken it falls by 1.5 meV a cell, to a form whose shift is 0.39 Å in size. So no barrier is given.", "methods_agree_on_whether_it_has_a_stable_polar_form": "yes", "lower_forms": "Another form, listed below or met on the path of reversal, lies under it by at least 184 meV a cell in r²SCAN+rVV10, 145 meV a cell in r²SCAN, 48 meV a cell in PBEsol and 43 meV a cell in LDA."}, "form_relaxed_from_a_polar_start": {"r²SCAN+rVV10": {"lattice_A": [4.093], "thickness_A": 6.89, "polar_shift_A": 0.414}, "r²SCAN": {"lattice_A": [4.115], "thickness_A": 6.88, "polar_shift_A": 0.415}, "PBEsol": {"lattice_A": [4.075], "thickness_A": 6.88, "polar_shift_A": 0.431}, "LDA": {"lattice_A": [4.037], "thickness_A": 6.84, "polar_shift_A": 0.426}, "r²SCAN+rVV10_bonds_A": ["Ga: 1 Te at 2.55, 3 Te at 2.67", "Ga: 3 Te at 2.74, 3 Te at 2.92"], "polarisation_pC_per_m": {"r²SCAN+rVV10": -7.81, "r²SCAN": -7.62, "PBEsol": -7.04, "LDA": -7.2, "HSE06": -8.07}, "potential's_step_V": {"r²SCAN+rVV10": -0.882, "r²SCAN": -0.861, "PBEsol": -0.795, "LDA": -0.813, "HSE06": -0.911}, "gap_eV": {"r²SCAN+rVV10": 0.409, "r²SCAN": 0.448, "PBEsol": 0.151, "PBEsol with spin–orbit coupling": 0.116, "LDA": 0.082, "HSE06": 0.744}, "valence_and_conduction_edges_against_the_vacuum_above_eV": {"r²SCAN+rVV10": [-5.375, -4.966], "r²SCAN": [-5.387, -4.939], "PBEsol": [-5.097, -4.947], "PBEsol with spin–orbit coupling": [-5.019, -4.903], "LDA": [-5.225, -5.143], "HSE06": [-5.551, -4.807]}, "their_places": {"r²SCAN+rVV10": ["0.30 of the way from Γ to M", "M"], "PBEsol with spin–orbit coupling": ["Γ", "0.96 of the way from Γ to M"], "HSE06": ["0.30 of the way from Γ to M", "M"]}}, "other_forms'_energies_on_that_lattice_meV_per_cell": {"with sixfold metals and the middle anion centred (AbCaB)": {"r²SCAN+rVV10": 430.21, "r²SCAN": 499.23, "PBEsol": 270.52, "LDA": 241.82, "HSE06": 516.11}, "with both metals fourfold": {"r²SCAN+rVV10": -108.55, "r²SCAN": -132.62, "PBEsol": -39.36, "LDA": -34.61}, "polar, but stacked as AbBaC": {"r²SCAN+rVV10": 13.85, "r²SCAN": 12.07, "PBEsol": 18.47, "LDA": 20.27}}, "other_forms'_energies_on_their_own_lattices_meV_per_cell": {"with sixfold metals and the middle anion centred (AbCaB)": {"r²SCAN+rVV10": 354.25, "r²SCAN": 425.36, "PBEsol": 173.84, "LDA": 144.64}, "with both metals fourfold": {"r²SCAN+rVV10": -119.14, "r²SCAN": -144.84, "PBEsol": -47.57, "LDA": -43.22}, "with one fourfold metal, as in the polar form, but sheared": {"r²SCAN+rVV10": -3.28, "r²SCAN": -4.62}, "polar, but stacked as AbBaC": {"r²SCAN+rVV10": 13.45, "r²SCAN": 11.63, "PBEsol": 17.99, "LDA": 19.96}, "with sixfold metals and the middle anion off-centre": {"LDA": 81.27}}, "other_forms_in_larger_cells": {"search": "The learned potential PET-MAD relaxed 96 shaken starts in cells of 1×1, 2×1, 1×2, 3×1 and 2×2, on the polar form's lattice. r²SCAN+rVV10 then roughly relaxed its lowest other forms, which can lead back to one that is listed above.", "r²SCAN+rVV10": [{"cell": "1×2", "energy_over_the_polar_form_meV_per_cell": -158.0, "space_group_within_0.1_A": "P1", "size_of_its_step_V": 0.92, "thickness_A": 7.31}, {"cell": "2×2", "energy_over_the_polar_form_meV_per_cell": -184.0, "space_group_within_0.1_A": "P1", "size_of_its_step_V": 0.08, "thickness_A": 8.08}]}, "r²SCAN+rVV10_structure_relaxed_from_a_polar_start": {"cell_A": [[3.5443, -2.0463, 0.0], [3.5443, 2.0463, 0.0], [0.0, 0.0, 21.0]], "fractional_positions": {"Te": "0.0000 0.0000 0.3360; 0.3333 0.3333 0.5165; 0.0000 0.0000 0.6640", "Ga": "0.3333 0.3333 0.3952; 0.6667 0.6667 0.5982"}}, "notes_on_the_results": {"doubts": ["In PBEsol with spin–orbit coupling and LDA the gap of the relaxed form is under 0.15 eV, or closed (bands that overlap can show as a negative gap, or as a small positive one). So small a gap is rough, since the k-mesh and the smearing can move it by a few hundredths of an eV or more.", "In r²SCAN+rVV10, r²SCAN, PBEsol and LDA the gap closes with no polar shift or at the top, so those energies depend more on the k-mesh."]}, "run_times": ["r²SCAN+rVV10 relaxation in VASP, 6 runs (5 atoms): 315 to 1,164 s each on 8 vCPUs (AMD EPYC, Intel Xeon).", "r²SCAN+rVV10 single point and bands in VASP (5 atoms): 176 s on 16 vCPUs (AMD EPYC).", "r²SCAN+rVV10 relaxation in VASP, 6 runs (5 to 20 atoms): 445 to 2,486 s each on 32 vCPUs (AMD EPYC).", "r²SCAN+rVV10 relaxation in VASP, 8 runs (5 atoms): 495 to 1,884 s each on 16 vCPUs (AMD EPYC, Intel Xeon).", "r²SCAN+rVV10 single points in VASP, 6 runs (5 to 10 atoms): 169 to 313 s each on 16 vCPUs (AMD EPYC).", "r²SCAN+rVV10 single points in VASP, 8 runs (5 to 20 atoms): 160 to 365 s each on 32 vCPUs (AMD EPYC, Intel Xeon).", "r²SCAN relaxation in VASP, 5 runs (5 atoms): 319 to 444 s each on 8 vCPUs (AMD EPYC, Intel Xeon).", "r²SCAN single point and bands in VASP (5 atoms): 121 s on 16 vCPUs (AMD EPYC).", "r²SCAN relaxation in VASP, 2 runs (5 atoms): 290 to 1,874 s each on 32 vCPUs (AMD EPYC).", "r²SCAN relaxation in VASP, 6 runs (5 atoms): 286 to 1,681 s each on 16 vCPUs (AMD EPYC, Intel Xeon).", "r²SCAN single points in VASP, 5 runs (5 atoms): 111 to 167 s each on 16 vCPUs (AMD EPYC, Intel Xeon).", "r²SCAN single points in VASP, 7 runs (5 atoms): 111 to 289 s each on 32 vCPUs (AMD EPYC, Intel Xeon).", "PBEsol relaxation in VASP, 11 runs (5 atoms): 88 to 887 s each on 8 vCPUs (AMD EPYC, Intel Xeon).", "PBEsol single point and bands in VASP (5 atoms): 138 s on 8 vCPUs (AMD EPYC).", "PBEsol single point and bands with spin–orbit coupling in VASP (5 atoms): 249 s on 32 vCPUs (AMD EPYC).", "PBEsol relaxation in VASP (5 atoms): 852 s on 16 vCPUs (AMD EPYC).", "PBEsol single points in VASP, 11 runs (5 atoms): 31 to 239 s each on 16 vCPUs (AMD EPYC, Intel Xeon).", "PBEsol single points in VASP (5 atoms): 92 s on 32 vCPUs (Intel Xeon).", "LDA relaxation in VASP, 11 runs (5 atoms): 61 to 1,040 s each on 8 vCPUs (AMD EPYC, Intel Xeon).", "LDA single point and bands in VASP (5 atoms): 95 s on 8 vCPUs (AMD EPYC).", "LDA relaxation in VASP (5 atoms): 584 s on 16 vCPUs (Intel Xeon).", "LDA single points in VASP, 11 runs (5 atoms): 40 to 149 s each on 16 vCPUs (AMD EPYC, Intel Xeon).", "LDA single points in VASP (5 atoms): 88 s on 32 vCPUs (Intel Xeon).", "HSE06 single point in VASP, 2 runs (5 atoms): 217 to 231 s each on 32 vCPUs (AMD EPYC).", "r²SCAN+rVV10 single points with spin in VASP (5 atoms): 686 s on 8 vCPUs (Intel Xeon).", "a search for other forms with the learned potential PET-MAD (20 atoms): 155 s on 16 vCPUs (AMD EPYC)."]}